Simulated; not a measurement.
{"series": "Responses to fields and strains: Wurtzites with 2 Mg on cation sites and 2 O on anion sites, in a cell of 48 formula units, stress-free", "what_changes": "the host", "about": "These values are gathered from the members' own records, and the series may have further members that aren't given here. A pair of members is compared in the methods that have both. The methods disagree on it if two put it in opposite orders, each by more than any stated margin, and it's otherwise too close to tell if one is within that margin. Signs are counted likewise. A percentage is null where the mean size is within the margin. Agreement between methods doesn't show that they're right.", "quantities": [{"quantity": "the wurtzite phase's static permittivity along c", "methods_and_checks": [{"for": ["AlN", "Al0.75Sc0.25N", "Al0.67Sc0.33N"], "about": "DFT, for one domain at 0 K, from structures that the learned potential PET-MAD proposed. Each functional has its own relaxations. Against measurements, the static permittivity of stress-free cells in r²SCAN+rVV10 had errors of −35 to +15% (9 values) in AlN and its alloys."}, {"for": ["GaN"], "about": "DFT, for one domain at 0 K, from structures that the learned potential PET-MAD proposed. Each functional has its own relaxations. Against measurements, the static permittivity of stress-free cells in r²SCAN+rVV10 had errors of +0 to +1% (2 values) in GaN."}], "members": [{"member": "AlN", "r²SCAN+rVV10": 9.2, "r²SCAN": 9.23, "PBEsol": 9.87, "LDA": 9.59, "HSE06": 9.21}, {"member": "GaN", "r²SCAN+rVV10": 10.58, "r²SCAN": 10.67, "PBEsol": 11.26, "LDA": 10.76, "HSE06": 10.34}, {"member": "Al0.75Sc0.25N", "r²SCAN+rVV10": 12.15, "r²SCAN": 12.16, "PBEsol": 13.0, "LDA": 12.8, "HSE06": 12.07}, {"member": "Al0.67Sc0.33N", "r²SCAN+rVV10": 13.75, "r²SCAN": 13.66, "PBEsol": 14.95, "LDA": 14.89, "HSE06": 13.64}], "agreement": {"margin": 0.05, "all methods": {"on_each_member's_sign": {"agree": 4, "disagree": 0}, "on_each_pair's_order": {"agree": 6, "disagree": 0}}, "r²SCAN against r²SCAN+rVV10": {"on_each_member's_sign": {"agree": 4, "disagree": 0}, "on_each_pair's_order": {"agree": 6, "disagree": 0}, "mean_difference": 0.01, "mean_absolute_difference_as_percent_of_the_mean_size": 0.5, "mean_absolute_difference_in_changes_between_members_as_percent_of_their_mean_size": 3.7}, "PBEsol against r²SCAN+rVV10": {"on_each_member's_sign": {"agree": 4, "disagree": 0}, "on_each_pair's_order": {"agree": 6, "disagree": 0}, "mean_difference": 0.85, "mean_absolute_difference_as_percent_of_the_mean_size": 7.4, "mean_absolute_difference_in_changes_between_members_as_percent_of_their_mean_size": 11.6}, "LDA against r²SCAN+rVV10": {"on_each_member's_sign": {"agree": 4, "disagree": 0}, "on_each_pair's_order": {"agree": 6, "disagree": 0}, "mean_difference": 0.59, "mean_absolute_difference_as_percent_of_the_mean_size": 5.2, "mean_absolute_difference_in_changes_between_members_as_percent_of_their_mean_size": 20.6}, "HSE06 against r²SCAN+rVV10": {"on_each_member's_sign": {"agree": 4, "disagree": 0}, "on_each_pair's_order": {"agree": 6, "disagree": 0}, "mean_difference": -0.105, "mean_absolute_difference_as_percent_of_the_mean_size": 1.0, "mean_absolute_difference_in_changes_between_members_as_percent_of_their_mean_size": 5.1}}}, {"quantity": "the wurtzite phase's e33, in C/m²", "methods_and_checks": [{"for": ["AlN", "Al0.75Sc0.25N", "Al0.67Sc0.33N"], "about": "DFT, for one domain at 0 K, from structures that the learned potential PET-MAD proposed. Each functional has its own relaxations. Against measurements, the constants e of stress-free cells in r²SCAN+rVV10 had errors of −13 to +24% (14 values) in AlN and its alloys."}, {"for": ["GaN"], "about": "DFT, for one domain at 0 K, from structures that the learned potential PET-MAD proposed. Each functional has its own relaxations. This quantity wasn't checked against measurements in GaN."}], "members": [{"member": "AlN", "r²SCAN+rVV10": 1.56, "r²SCAN": 1.51, "PBEsol": 1.63, "LDA": 1.69, "HSE06": 1.57}, {"member": "GaN", "r²SCAN+rVV10": 0.84, "r²SCAN": 0.77, "PBEsol": 0.79, "LDA": 0.86, "HSE06": 0.81}, {"member": "Al0.75Sc0.25N", "r²SCAN+rVV10": 2.34, "r²SCAN": 2.26, "PBEsol": 2.46, "LDA": 2.59, "HSE06": 2.36}, {"member": "Al0.67Sc0.33N", "r²SCAN+rVV10": 2.86, "r²SCAN": 2.73, "PBEsol": 3.07, "LDA": 3.26, "HSE06": 2.87}], "agreement": {"margin": 0.015, "all methods": {"on_each_member's_sign": {"agree": 4, "disagree": 0}, "on_each_pair's_order": {"agree": 6, "disagree": 0}}, "r²SCAN against r²SCAN+rVV10": {"on_each_member's_sign": {"agree": 4, "disagree": 0}, "on_each_pair's_order": {"agree": 6, "disagree": 0}, "mean_difference": -0.0825, "mean_absolute_difference_as_percent_of_the_mean_size": 4.3, "mean_absolute_difference_in_changes_between_members_as_percent_of_their_mean_size": 3.7}, "PBEsol against r²SCAN+rVV10": {"on_each_member's_sign": {"agree": 4, "disagree": 0}, "on_each_pair's_order": {"agree": 6, "disagree": 0}, "mean_difference": 0.0875, "mean_absolute_difference_as_percent_of_the_mean_size": 5.9, "mean_absolute_difference_in_changes_between_members_as_percent_of_their_mean_size": 12.1}, "LDA against r²SCAN+rVV10": {"on_each_member's_sign": {"agree": 4, "disagree": 0}, "on_each_pair's_order": {"agree": 6, "disagree": 0}, "mean_difference": 0.2, "mean_absolute_difference_as_percent_of_the_mean_size": 10.5, "mean_absolute_difference_in_changes_between_members_as_percent_of_their_mean_size": 18.4}, "HSE06 against r²SCAN+rVV10": {"on_each_member's_sign": {"agree": 4, "disagree": 0}, "on_each_pair's_order": {"agree": 6, "disagree": 0}, "mean_difference": 0.0025, "mean_absolute_difference_as_percent_of_the_mean_size": 0.9, "mean_absolute_difference_in_changes_between_members_as_percent_of_their_mean_size": 2.2}}}, {"quantity": "the wurtzite phase's d33 with its plane clamped, in pm/V", "methods_and_checks": [{"for": ["AlN", "Al0.75Sc0.25N", "Al0.67Sc0.33N"], "about": "DFT, for one domain at 0 K, from structures that the learned potential PET-MAD proposed. Each functional has its own relaxations. Against measurements, the constants d of stress-free cells in r²SCAN+rVV10 had errors of −22 to +28% (9 values) in AlN and its alloys."}, {"for": ["GaN"], "about": "DFT, for one domain at 0 K, from structures that the learned potential PET-MAD proposed. Each functional has its own relaxations. This quantity wasn't checked against measurements in GaN."}], "members": [{"member": "AlN", "r²SCAN+rVV10": 4.27, "r²SCAN": 4.14, "PBEsol": 4.87, "LDA": 4.81, "HSE06": 4.35}, {"member": "GaN", "r²SCAN+rVV10": 2.18, "r²SCAN": 2.03, "PBEsol": 2.19, "LDA": 2.21, "HSE06": 2.12}, {"member": "Al0.75Sc0.25N", "r²SCAN+rVV10": 9.92, "r²SCAN": 9.49, "PBEsol": 11.6, "LDA": 11.98, "HSE06": 10.07}, {"member": "Al0.67Sc0.33N", "r²SCAN+rVV10": 15.38, "r²SCAN": 14.41, "PBEsol": 19.0, "LDA": 19.99, "HSE06": 15.63}], "agreement": {"margin": 0.05, "all methods": {"on_each_member's_sign": {"agree": 4, "disagree": 0}, "on_each_pair's_order": {"agree": 6, "disagree": 0}}, "r²SCAN against r²SCAN+rVV10": {"on_each_member's_sign": {"agree": 4, "disagree": 0}, "on_each_pair's_order": {"agree": 6, "disagree": 0}, "mean_difference": -0.42, "mean_absolute_difference_as_percent_of_the_mean_size": 5.3, "mean_absolute_difference_in_changes_between_members_as_percent_of_their_mean_size": 6.2}, "PBEsol against r²SCAN+rVV10": {"on_each_member's_sign": {"agree": 4, "disagree": 0}, "on_each_pair's_order": {"agree": 6, "disagree": 0}, "mean_difference": 1.48, "mean_absolute_difference_as_percent_of_the_mean_size": 18.6, "mean_absolute_difference_in_changes_between_members_as_percent_of_their_mean_size": 26.3}, "LDA against r²SCAN+rVV10": {"on_each_member's_sign": {"agree": 4, "disagree": 0}, "on_each_pair's_order": {"agree": 6, "disagree": 0}, "mean_difference": 1.81, "mean_absolute_difference_as_percent_of_the_mean_size": 22.8, "mean_absolute_difference_in_changes_between_members_as_percent_of_their_mean_size": 33.7}, "HSE06 against r²SCAN+rVV10": {"on_each_member's_sign": {"agree": 4, "disagree": 0}, "on_each_pair's_order": {"agree": 6, "disagree": 0}, "mean_difference": 0.105, "mean_absolute_difference_as_percent_of_the_mean_size": 1.7, "mean_absolute_difference_in_changes_between_members_as_percent_of_their_mean_size": 2.2}}}, {"quantity": "the wurtzite phase's thickness coupling kt², in %", "methods_and_checks": [{"for": ["AlN", "Al0.75Sc0.25N", "Al0.67Sc0.33N"], "about": "DFT, for one domain at 0 K, from structures that the learned potential PET-MAD proposed. Each functional has its own relaxations. Against measurements, the coupling of stress-free cells in r²SCAN+rVV10 had errors of −4 to +94% (7 values) in AlN and its alloys."}, {"for": ["GaN"], "about": "DFT, for one domain at 0 K, from structures that the learned potential PET-MAD proposed. Each functional has its own relaxations. This quantity wasn't checked against measurements in GaN."}], "members": [{"member": "AlN", "r²SCAN+rVV10": 7.5, "r²SCAN": 7.1, "PBEsol": 8.3, "LDA": 8.7, "HSE06": 7.7}, {"member": "GaN", "r²SCAN+rVV10": 1.9, "r²SCAN": 1.6, "PBEsol": 1.7, "LDA": 2.0, "HSE06": 1.8}, {"member": "Al0.75Sc0.25N", "r²SCAN+rVV10": 17.7, "r²SCAN": 16.6, "PBEsol": 19.8, "LDA": 21.5, "HSE06": 18.2}, {"member": "Al0.67Sc0.33N", "r²SCAN+rVV10": 26.5, "r²SCAN": 24.6, "PBEsol": 30.6, "LDA": 33.1, "HSE06": 27.1}], "agreement": {"margin": 0.15, "all methods": {"on_each_member's_sign": {"agree": 4, "disagree": 0}, "on_each_pair's_order": {"agree": 6, "disagree": 0}}, "r²SCAN against r²SCAN+rVV10": {"on_each_member's_sign": {"agree": 4, "disagree": 0}, "on_each_pair's_order": {"agree": 6, "disagree": 0}, "mean_difference": -0.925, "mean_absolute_difference_as_percent_of_the_mean_size": 6.9, "mean_absolute_difference_in_changes_between_members_as_percent_of_their_mean_size": 6.5}, "PBEsol against r²SCAN+rVV10": {"on_each_member's_sign": {"agree": 4, "disagree": 0}, "on_each_pair's_order": {"agree": 6, "disagree": 0}, "mean_difference": 1.7, "mean_absolute_difference_as_percent_of_the_mean_size": 13.4, "mean_absolute_difference_in_changes_between_members_as_percent_of_their_mean_size": 16.9}, "LDA against r²SCAN+rVV10": {"on_each_member's_sign": {"agree": 4, "disagree": 0}, "on_each_pair's_order": {"agree": 6, "disagree": 0}, "mean_difference": 2.93, "mean_absolute_difference_as_percent_of_the_mean_size": 21.8, "mean_absolute_difference_in_changes_between_members_as_percent_of_their_mean_size": 26.3}, "HSE06 against r²SCAN+rVV10": {"on_each_member's_sign": {"agree": 4, "disagree": 0}, "on_each_pair's_order": {"agree": 6, "disagree": 0}, "mean_difference": 0.3, "mean_absolute_difference_as_percent_of_the_mean_size": 2.6, "mean_absolute_difference_in_changes_between_members_as_percent_of_their_mean_size": 2.9}}}, {"quantity": "the wurtzite phase's C33, in GPa", "methods_and_checks": [{"for": ["AlN", "Al0.75Sc0.25N", "Al0.67Sc0.33N"], "about": "DFT, for one domain at 0 K, from structures that the learned potential PET-MAD proposed. Each functional has its own relaxations. Against measurements, the stiffness of stress-free cells in r²SCAN+rVV10 had errors of −16 to +14% (19 values) in AlN and its alloys."}, {"for": ["GaN"], "about": "DFT, for one domain at 0 K, from structures that the learned potential PET-MAD proposed. Each functional has its own relaxations. Against measurements, the stiffness of stress-free cells in r²SCAN+rVV10 had errors of −2 to +5% (5 values) in GaN."}], "members": [{"member": "AlN", "r²SCAN+rVV10": 364.0, "r²SCAN": 364.0, "PBEsol": 335.0, "LDA": 351.0, "HSE06": 361.0}, {"member": "GaN", "r²SCAN+rVV10": 384.0, "r²SCAN": 380.0, "PBEsol": 362.0, "LDA": 388.0, "HSE06": 382.0}, {"member": "Al0.75Sc0.25N", "r²SCAN+rVV10": 236.0, "r²SCAN": 238.0, "PBEsol": 212.0, "LDA": 217.0, "HSE06": 234.0}, {"member": "Al0.67Sc0.33N", "r²SCAN+rVV10": 186.0, "r²SCAN": 190.0, "PBEsol": 161.0, "LDA": 163.0, "HSE06": 184.0}], "agreement": {"margin": 1.5, "all methods": {"on_each_member's_sign": {"agree": 4, "disagree": 0}, "on_each_pair's_order": {"agree": 6, "disagree": 0}}, "r²SCAN against r²SCAN+rVV10": {"on_each_member's_sign": {"agree": 4, "disagree": 0}, "on_each_pair's_order": {"agree": 6, "disagree": 0}, "mean_difference": 0.5, "mean_absolute_difference_as_percent_of_the_mean_size": 0.9, "mean_absolute_difference_in_changes_between_members_as_percent_of_their_mean_size": 3.6}, "PBEsol against r²SCAN+rVV10": {"on_each_member's_sign": {"agree": 4, "disagree": 0}, "on_each_pair's_order": {"agree": 6, "disagree": 0}, "mean_difference": -25.0, "mean_absolute_difference_as_percent_of_the_mean_size": 8.5, "mean_absolute_difference_in_changes_between_members_as_percent_of_their_mean_size": 3.0}, "LDA against r²SCAN+rVV10": {"on_each_member's_sign": {"agree": 4, "disagree": 0}, "on_each_pair's_order": {"agree": 6, "disagree": 0}, "mean_difference": -12.8, "mean_absolute_difference_as_percent_of_the_mean_size": 5.0, "mean_absolute_difference_in_changes_between_members_as_percent_of_their_mean_size": 12.0}, "HSE06 against r²SCAN+rVV10": {"on_each_member's_sign": {"agree": 4, "disagree": 0}, "on_each_pair's_order": {"agree": 6, "disagree": 0}, "mean_difference": -2.25, "mean_absolute_difference_as_percent_of_the_mean_size": 0.8, "mean_absolute_difference_in_changes_between_members_as_percent_of_their_mean_size": 0.4}}}]}